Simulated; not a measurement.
{"formula": "Mg4ZnIn7", "space_group": "P-3m1", "property": "optical response and colour of a metal", "method": {"name": "r²SCAN", "program": "dft", "known_error": "In our tests on 21 metals, its reflectance near 633 nm missed the measured one by 4 percentage points in the median, but by 19 to 28 in copper, TiN and AuAl₂, and in an earlier test by 38 in VN."}, "notes": ["The spectrum is that of independent particles, without local fields or spin–orbit coupling. The free electrons' damping isn't calculated, but taken as 0.1 eV. The transitions between bands are smeared by 0.1 eV, and their lifetimes, which would smooth peaks and dips, are left out.", "A reflectance is a flat surface's at normal incidence, and the colour is that of its mirror reflection in daylight. They and ε are means over polarisations. The film is free-standing and has that mean ε, and the sunlight is AM1.5G. The sphere is far smaller than the wavelength, and a value for a range is a mean over photon energy.", "The lowest plasmon is taken as the first energy at which ε₁ rises through zero with an ε₂ under 2, or under 5 if that zero is sharp. The strongest peak of energy loss can lie far higher. Over 8 eV ε₁ often grazes zero, so the plasmon can be many eV wide, and another zero could have counted. Its energy hasn't been tested against measurement."], "values": {"unscreened_plasma_energy_of_free_electrons_eV": 7.2, "least_unscreened_plasma_energy_over_polarisations_eV": 5.1, "polarisation_of_plasmon_and_onset": "across c", "lowest_plasmon_eV": 11.32, "interband_onset_eV": null, "reflectance_percent": {"450 nm": 86, "550 nm": 85, "633 nm": 84, "650 nm": 84}, "permittivity_at_633_nm": {"ε1": -37, "ε2": 25}, "interband_ε2": {"0.5 eV": 143, "0.75 eV": 79, "1 eV": 58, "1.25 eV": 64, "1.5 eV": 42, "2 eV": 23, "3 eV": 5.9, "5 eV": 1.1}, "plasmonic_quality_−ε1/ε2_at_633_nm": 1.5, "colour_CIELAB": {"L*": 94, "a*": 0, "b*": -1, "C*": 1}, "sunlight_absorbed_by_an_opaque_piece_percent": 15, "daylight_through_a_10_nm_film_percent": 13, "width_of_hyperbolic_range_eV": 0.0, "absorption_of_a_small_sphere_in_water_um2_per_um3": {"400 to 700 nm": 4.9, "700 to 1350 nm": 1.5}, "mean_interband_ε2_from_800_to_2500_nm": 70}, "structure": {"cell": {"a": 3.387, "c": 28.048}, "sites": [["Mg", "2d", "1/3", "2/3", 0.1591], ["Mg", "2d", "1/3", "2/3", 0.4164], ["Zn", "1a", 0, 0, 0], ["In", "1b", 0, 0, 0.5], ["In", "2c", 0, 0, 0.2439], ["In", "2d", "1/3", "2/3", 0.6685], ["In", "2d", "1/3", "2/3", 0.9256]], "relaxed_in": "r²SCAN", "starting_structure": "a calculated one from the Alexandria database"}, "ground_state": {"method": "r²SCAN", "program": "dft", "energy_above_hull_meV_per_atom": 62, "magnetic_order": "none"}, "notes_on_the_results": {"notes": ["The free electrons' plasma energy is 7.20 eV (8.0 across c and 5.1 along c). The plasmon is given for light polarised across c, where the crystal conducts best. With the transitions between bands, the lowest plasmon lies at 11.32 eV, where that polarisation's ε₁ rises through zero and ε₂, with the free electrons' part, is 0.12.", "For light polarised across c, the ε₂ of the transitions between bands is already over 1 at 0.3 eV, the lowest energy that is looked at, so no onset is given. A clear window, in which it stays under 1 just above the plasmon, is looked for only where the plasmon lies under 5 eV.", "At 633 nm, depending on the polarisation, it reflects 86% across c and 80% along c, a contrast of 6 points.", "The absorption of a small sphere of it in water has no strong, clear peak between 0.5 and 5 eV, but rises to 95 μm² per μm³ by 5 eV. The sphere's plasmon needs ε₁ near −3.5 and a small ε₂.", "From 1.05 eV to 1.17 eV, ε₁ is negative for one polarisation and positive for another. But to count as hyperbolic it has to be larger in size than ε₂ in both, and no such range is 0.05 eV wide. Within that stretch it comes nearest at 1.12 eV, where ε is −69 + 64i across c and 6.8 + 72i along c."]}, "run_times": {"this_property": ["r²SCAN single point with independent-particle optics (12 atoms, 338 k-points, 157 bands, k·p interpolation between the k-points): 3.0 min on 4 vCPUs (AMD EPYC)."]}}